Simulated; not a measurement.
{"formula": "PtCu14Au", "space_group": "Amm2", "property": "plasma frequency and Fermi velocity", "method": {"name": "r²SCAN", "program": "The DFT code and BoltzTraP2 26.3.1", "known_error": "In our tests on 28 metals, its plasma frequencies missed the measured ones by 13% in the median and were mostly too high, most of all in the magnets Fe and FeSn, at 1.7 and 2.6 times the measured."}, "notes": ["BoltzTraP2 interpolated the bands from 8800 irreducible k-points. The sums over the Fermi surface are at 300 K, without spin–orbit coupling. The plasma frequency is Drude's, unscreened. All electrons are taken to have one mean free path λ, which isn't calculated. Correlations that make electrons heavier are left out."], "values": {"plasma_frequency_eV": 6.41, "rms_fermi_velocity_1e5_m_per_s": 7.9, "resistivity_times_mean_free_path_1e-16_ohm_m2": 10.1, "lowest_plasma_frequency_eV": 5.76, "highest_plasma_frequency_eV": 7.01, "resistivity_times_mean_free_path_along_best_axis_1e-16_ohm_m2": 9.01, "resistivity_times_mean_free_path_along_worst_axis_1e-16_ohm_m2": 12.1}, "structure": {"cell": {"a": 8.375, "b": 5.29, "c": 8.82}, "sites": [["Pt", "2a", 0, 0, 0], ["Cu", "2b", 0.5, 0, 0.1558], ["Cu", "2b", 0.5, 0, 0.6554], ["Cu", "4c", 0.255, 0, 0.8256], ["Cu", "4c", 0.2574, 0, 0.3246], ["Cu", "4d", 0, 0.2497, 0.2495], ["Cu", "4e", 0.5, 0.2497, 0.9037], ["Cu", "8f", 0.2609, 0.2477, 0.0787], ["Au", "2a", 0, 0, 0.5]], "relaxed_in": "r²SCAN", "starting_structure": "a calculated one from the Alexandria database"}, "ground_state": {"method": "r²SCAN", "program": "dft", "energy_above_hull_meV_per_atom": 41, "magnetic_order": "none"}, "notes_on_the_results": {"notes": ["The plasma frequency is 7.01 eV along a, 6.40 along c and 5.76 along b, with a root mean square of 6.41. On their own k-mesh, these sums have 0.31 states per eV and atom at the Fermi level.", "The resistivity times λ is 9.01 × 10⁻¹⁶ Ω m² along a, 9.74 along c and 12.1 along b, with a harmonic mean of 10.1."]}, "run_times": {"this_property": ["r²SCAN single point with band energies, 35 runs (16 atoms, 256 k-points): from 20 s (bands at 78 k-points) to 2.7 min (bands at 517 k-points) on 16 vCPUs, summing to 64 min.", "BoltzTraP2, band interpolation and Boltzmann transport, 4 runs (16 atoms, 7 bands): from 10 s (475 irreducible k-points) to 18 s (1,281 irreducible k-points) on 4 vCPUs (AMD EPYC), summing to 51 s.", "BoltzTraP2, band interpolation and Boltzmann transport, 2 runs (16 atoms, 7 bands): 38 s (3,168 irreducible k-points) and 4.3 min (8,800 irreducible k-points) on 32 vCPUs.", "Together these used 20 vCPU-hours."]}}